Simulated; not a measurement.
{"formula": "Y2ScTe", "space_group": "Amm2", "property": "plasma frequency and Fermi velocity", "method": {"name": "r²SCAN+rVV10", "program": "The DFT code and BoltzTraP2 26.3.1", "known_error": "In our tests on 28 metals, its plasma frequencies missed the measured ones by 13% in the median and were mostly too high, most of all in the magnets Fe and FeSn, at 1.7 and 2.6 times the measured."}, "notes": ["BoltzTraP2 interpolated the bands from 791 irreducible k-points. The sums over the Fermi surface are at 300 K, without spin–orbit coupling. The plasma frequency is Drude's, unscreened. All electrons are taken to have one mean free path λ, which isn't calculated. Correlations that make electrons heavier are left out."], "structure": {"cell": {"a": 4.684, "b": 3.952, "c": 11.82}, "sites": [["Y", "2a", 0, 0, 0], ["Y", "2b", 0.5, 0, 0.306], ["Sc", "2a", 0, 0, 0.7282], ["Te", "2b", 0.5, 0, 0.5808]], "relaxed_in": "r²SCAN+rVV10", "starting_structure": "a calculated one from the Alexandria database"}, "values": {"plasma_frequency_eV": 1.92, "rms_fermi_velocity_1e5_m_per_s": 3.05, "resistivity_times_mean_free_path_1e-16_ohm_m2": 42.3, "lowest_plasma_frequency_eV": 1.1, "highest_plasma_frequency_eV": 2.81, "resistivity_times_mean_free_path_along_best_axis_1e-16_ohm_m2": 20.1, "resistivity_times_mean_free_path_along_worst_axis_1e-16_ohm_m2": 107}, "ground_state": {"method": "r²SCAN+rVV10", "program": "dft", "energy_above_hull_meV_per_atom": 87, "magnetic_order": "none"}, "notes_on_the_results": {"notes": ["The plasma frequency is 2.81 eV along b, 1.40 along a and 1.10 along c, with a root mean square of 1.92. On their own k-mesh, these sums have 0.42 states per eV and atom at the Fermi level.", "The resistivity times λ is 20.1 × 10⁻¹⁶ Ω m² along b, 84.5 along a and 107 along c, with a harmonic mean of 42.3."]}, "run_times": {"this_property": ["r²SCAN+rVV10 single point with band energies (4 atoms, 420 k-points, bands at 122 k-points): 17 s on 4 vCPUs (AMD EPYC).", "r²SCAN+rVV10 single point with band energies, 4 runs (4 atoms, 420 k-points): from 7 s (bands at 318 k-points) to 15 s (bands at 320 k-points) on 16 vCPUs, summing to 44 s.", "BoltzTraP2, band interpolation and Boltzmann transport, 3 runs (4 atoms, 5 bands): from 2 s (122 irreducible k-points) to 5 s (791 irreducible k-points) on 4 vCPUs (Intel Xeon), summing to 10 s.", "Together these used 14 vCPU-minutes."]}}